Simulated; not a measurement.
{"material": "amorphous In₃₆Zn₃₅Ge₂₉ oxide", "family": "amorphous oxide semiconductors", "design": {"base": "Zn", "second": "In", "second_percent": 36, "third": "Ge", "third_percent": 29, "fourth": null, "fourth_percent": 0}, "nominal_atomic_percent": {"Ge": 11.74, "In": 14.57, "O": 59.51, "Zn": 14.17}, "method": "One cell of this glass, which learned potentials quenched from the melt and DFT then relaxed. One cell's values scatter about the glass's. Springs kept the hot anions from pairing. So fast a quench leaves more disorder than a real glass has, and the composition may really crystallise or unmix. VASP then calculated the cells in r²SCAN+rVV10 at one k-point, without spin. A cell counts as relaxed if no force is over 0.15 eV/Å. A learned potential proposes how the ions follow a strain or a field, and directions in which it slides are pinned. That can leave one cell's modulus a fifth too high. The moduli are Voigt's averages, an upper bound. Neighbours are counted within 1.32 times the cation's usual distance to its three nearest anions, and their means are over the cations. The mean bond length averages each kind of bond's median. The formation energy is from the elements' crystals and molecules, whose runs had their own cutoff and k-meshes, with no correction. The electrons' responses are plain r²SCAN's. ε∞ is from our DFT code, by perturbation theory on a 3×3×3 mesh, with the cells as VASP had relaxed them. The ions' part of κ is VASP's, with Born charges from a finite field at one k-point. The spectrum is VASP's, of independent electrons on a 3×3×3 mesh, with the empty bands raised by HSE06's shift. Tauc's line is fitted where α is 30,000 to 200,000 per cm, and no gap is given where it ends well below the cells' lowest transitions. The index is at 633 nm, from our DFT code's ε∞, with that spectrum's dispersion.", "check_against_measurements": {"summary": "Against measurements on dense films and bulk glasses of oxides and oxynitrides, this method's mean error, and its root-mean-square error in a change, were: density 1% low and 5% (45 cases); Young's modulus 18% low and 21% (29 cases); index 1% high and 3% (34 cases); dielectric constant κ 3% low and 37% (76 cases); Tauc gap 13% low and 23% (31 cases, and 1 with no value). Over amorphous materials of all sorts, they were 1% high and 2% for 50 bond lengths, and 1% high and 13% for 53 coordination numbers. No formation energy or thermal conductivity was compared. Those cases had ε∞ from VASP's finite field at one k-point, so the index and κ with our DFT code's ε∞ haven't been compared with measurements.", "properties": {"density": {"bar": "met", "least_change_taken_as_resolved": "12%"}, "Young's modulus": {"bar": "missed, with an error in a change of 21% (23% among films), against a bar of 11% and 64% for predicting no change", "least_change_taken_as_resolved": "26%"}, "refractive index": {"bar": "missed, with an error in a change of 4.1% among films, against a bar of 3.5% and 19% for predicting no change", "least_change_taken_as_resolved": "7%"}, "dielectric constant κ": {"bar": "missed, with an error in a change of 37% (45% among films), against a bar of 15% and 90% for predicting no change", "least_change_taken_as_resolved": "57%"}, "mean bond length": {"bar": "missed, with an error in a change of 2.7% among films, against a bar of 2% and 22% for predicting no change", "least_change_taken_as_resolved": "4%"}, "mean coordination number": {"bar": "missed, with an error in a change of 13% (15% among films), against a bar of 10% and 69% for predicting no change", "least_change_taken_as_resolved": "17%"}}}, "atoms_in_the_cell": {"Ge": 12, "In": 14, "O": 59, "Zn": 14}, "density_g_per_cm3": 5.721, "youngs_modulus_gpa": 94.078, "mean_coordination": 4.85, "mean_bond_length_angstrom": 2.008, "formation_energy_ev_per_atom": -1.735, "static_dielectric_constant": 13.834, "refractive_index": 2.006, "bulk_modulus_gpa": 103.357, "shear_modulus_gpa": 34.888, "electronic_dielectric_constant": 3.863, "hse06_gap_between_levels_at_gamma_ev": 2.867, "failures": [], "structure_from_the_learned_potential": {"cubic_cell_side_angstrom": 10.826, "positions_angstrom": {"Ge": [[5.881, 10.29, 2.601], [10.724, 0.633, 9.004], [9.353, 5.937, 8.436], [4.955, 5.822, 5.437], [5.579, 6.854, 10.523], [0.523, 7.266, 2.94], [8.89, 1.509, 4.14], [2.552, 3.351, 10.611], [4.42, 3.021, 7.066], [1.792, 2.514, 4.11], [3.605, 8.694, 6.321], [7.791, 0.611, 8.076]], "In": [[3.847, 4.598, 2.247], [0.785, 8.418, 8.666], [2.924, 7.915, 0.824], [5.573, 9.789, 10.443], [5.611, 2.076, 10.34], [0.372, 5.571, 0.197], [3.106, 0.104, 8.062], [7.924, 6.155, 5.002], [7.639, 4.334, 1.67], [8.978, 9.332, 3.367], [3.035, 6.003, 8.428], [8.569, 7.75, 0.289], [9.101, 3.216, 9.649], [0.744, 10.215, 5.543]], "O": [[9.241, 1.35, 2.434], [8.582, 5.128, 3.359], [2.089, 6.891, 2.361], [1.729, 7.01, 9.998], [1.526, 1.976, 0.162], [1.069, 0.308, 7.446], [1.706, 0.771, 4.305], [2.423, 4.001, 8.993], [7.277, 10.428, 6.754], [4.017, 0.409, 9.934], [6.965, 9.761, 3.843], [9.718, 1.247, 10.52], [9.292, 5.932, 6.705], [2.065, 4.609, 0.922], [6.267, 0.458, 1.175], [0.91, 10.207, 9.842], [7.394, 2.911, 0.136], [5.427, 2.372, 5.807], [0.353, 6.067, 4.274], [3.049, 2.005, 7.247], [2.531, 8.999, 4.969], [8.826, 7.989, 4.985], [5.422, 3.1, 8.491], [0.205, 8.881, 3.523], [4.476, 7.189, 6.525], [4.506, 10.193, 6.557], [5.825, 3.936, 2.708], [7.993, 2.322, 7.795], [10.675, 8.733, 6.789], [4.302, 8.167, 10.125], [6.772, 0.428, 9.483], [5.02, 5.792, 9.241], [9.569, 0.006, 4.879], [1.403, 3.502, 5.543], [4.146, 3.143, 0.474], [3.342, 2.865, 3.404], [6.03, 6.775, 4.314], [9.316, 10.566, 8.329], [7.04, 6.333, 0.948], [10.278, 6.986, 1.496], [8.53, 9.479, 1.356], [2.619, 9.813, 1.605], [3.957, 4.707, 6.721], [4.503, 6.359, 1.157], [5.335, 8.859, 1.746], [4.706, 0.316, 3.608], [0.558, 3.079, 3.006], [2.73, 8.812, 7.869], [1.602, 6.376, 6.957], [6.81, 8.101, 9.968], [6.489, 5.022, 6.173], [10.596, 4.911, 9.094], [9.678, 7.478, 9.297], [10.736, 2.334, 8.522], [7.15, 1.55, 4.361], [9.253, 2.936, 5.098], [7.961, 5.116, 9.106], [9.745, 4.07, 0.76], [3.673, 5.526, 4.252]], "Zn": [[10.201, 4.279, 3.942], [7.39, 2.939, 5.979], [2.909, 10.287, 3.423], [1.309, 2.959, 7.439], [5.285, 2.386, 3.75], [2.091, 5.344, 5.373], [6.328, 4.82, 8.195], [5.799, 7.1, 2.5], [10.778, 7.007, 5.955], [10.664, 2.338, 1.31], [2.295, 0.235, 0.276], [8.286, 0.581, 0.82], [8.808, 9.335, 6.406], [5.968, 0.114, 5.385]]}}, "structure_relaxed_by_dft": {"cubic_cell_side_angstrom": 10.799, "positions_angstrom": {"Ge": [[5.862, 10.264, 2.596], [10.709, 0.632, 8.986], [9.33, 5.925, 8.41], [4.947, 5.784, 5.424], [5.58, 6.824, 10.491], [0.522, 7.267, 2.928], [8.874, 1.519, 4.134], [2.549, 3.351, 10.573], [4.385, 2.992, 7.048], [1.791, 2.503, 4.113], [3.6, 8.654, 6.316], [7.774, 0.614, 8.053]], "In": [[3.837, 4.59, 2.239], [0.772, 8.413, 8.655], [2.925, 7.898, 0.814], [5.562, 9.754, 10.405], [5.593, 2.057, 10.331], [0.374, 5.568, 0.196], [3.094, 0.1, 8.053], [7.913, 6.138, 4.978], [7.626, 4.311, 1.665], [8.963, 9.336, 3.351], [3.047, 6.033, 8.402], [8.544, 7.742, 0.289], [9.079, 3.209, 9.618], [0.735, 10.182, 5.536]], "O": [[9.218, 1.339, 2.426], [8.57, 5.111, 3.339], [2.083, 6.867, 2.345], [1.722, 6.999, 9.975], [1.518, 1.969, 0.126], [1.061, 0.249, 7.46], [1.712, 0.762, 4.32], [2.431, 4.023, 8.958], [7.251, 10.406, 6.729], [4.007, 0.408, 9.918], [6.95, 9.728, 3.833], [9.694, 1.248, 10.492], [9.259, 5.915, 6.678], [2.051, 4.593, 0.926], [6.232, 0.469, 1.172], [0.898, 10.17, 9.859], [7.375, 2.895, 0.135], [5.399, 2.332, 5.795], [0.352, 6.06, 4.257], [2.997, 1.994, 7.226], [2.521, 8.949, 4.962], [8.815, 7.969, 4.951], [5.388, 3.058, 8.476], [0.221, 8.888, 3.515], [4.483, 7.152, 6.535], [4.49, 10.164, 6.546], [5.818, 3.942, 2.711], [7.967, 2.332, 7.778], [10.641, 8.707, 6.778], [4.298, 8.131, 10.078], [6.759, 0.419, 9.464], [5.018, 5.753, 9.211], [9.546, 0.016, 4.881], [1.385, 3.515, 5.529], [4.138, 3.142, 0.479], [3.34, 2.861, 3.402], [6.021, 6.76, 4.317], [9.293, 10.536, 8.312], [7.03, 6.311, 0.941], [10.247, 6.994, 1.484], [8.495, 9.475, 1.346], [2.616, 9.78, 1.615], [3.952, 4.685, 6.693], [4.492, 6.336, 1.15], [5.321, 8.829, 1.734], [4.687, 0.316, 3.609], [0.556, 3.051, 2.997], [2.724, 8.768, 7.863], [1.599, 6.356, 6.935], [6.807, 8.078, 9.921], [6.494, 4.975, 6.151], [10.584, 4.898, 9.055], [9.656, 7.464, 9.274], [10.7, 2.333, 8.476], [7.13, 1.557, 4.33], [9.233, 2.944, 5.103], [7.94, 5.104, 9.092], [9.722, 4.072, 0.753], [3.664, 5.533, 4.223]], "Zn": [[10.192, 4.271, 3.94], [7.357, 2.958, 5.958], [2.9, 10.241, 3.431], [1.302, 3.051, 7.453], [5.279, 2.379, 3.733], [2.085, 5.349, 5.336], [6.32, 4.766, 8.173], [5.79, 7.073, 2.496], [10.75, 6.994, 5.935], [10.636, 2.329, 1.299], [2.29, 0.232, 0.29], [8.246, 0.602, 0.807], [8.779, 9.303, 6.391], [5.933, 0.135, 5.379]]}}, "run_times": ["r²SCAN response to a field in our DFT code, 4 runs (96 to 101 atoms): 26 to 28 s each on one H100."]}